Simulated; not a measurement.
{"formula": "TiNbN2", "space_group": "P4/mmm", "property": "electron–phonon coupling and superconductivity", "method": {"name": "An attempt at harmonic phonons and their coupling to the electrons by linear response in r²SCAN, without spin–orbit coupling", "program": "dft", "known_error": "In our tests, several metals that have been made had an imaginary phonon in PBEsol, and of the 48 that didn't, three had one in r²SCAN."}, "caution": "The crystal's structure or ground state is in some doubt; see the notes after the results.", "structure": {"cell": {"a": 3.066, "c": 4.324}, "sites": [["Ti", "1a", 0, 0, 0], ["Nb", "1d", 0.5, 0.5, 0.5], ["N", "1b", 0, 0, 0.5], ["N", "1c", 0.5, 0.5, 0]], "relaxed_in": "r²SCAN", "starting_structure": "an ordered model of a disordered alloy, made by putting other elements into a structure from the Materials Project or the Crystallography Open Database and relaxing it with the learned potential PET-OMat"}, "values": {"electron_phonon_coupling_lambda": null, "superconducting_temperature_K": null}, "ground_state": {"method": "r²SCAN", "program": "dft", "energy_above_hull_meV_per_atom": 119, "magnetic_order": "none"}, "notes_on_the_results": {"notes": ["No value is given. In r²SCAN it has an imaginary harmonic phonon, of 4.4i meV at q = (0.5, 0.25, 0.25) in the reciprocal axes of the cell that is given. The crystal may distort, or be held by its atoms' own motion, or the functional may be wrong. A mode this small can also come from too few k-points. In that phonon, Nb has 61% of the atoms' mean square displacement and N 36%. That displacement is 99% in the plane of a and b. Of the mean square motion between Nb and its nearest neighbours (N), 12% is along the bonds and the rest across them. The run stops at the first phonon past about 2.5i meV, so any that it hadn't reached may be more strongly imaginary.", "The remaining notes are on the crystal's structure and ground state.", "Another structure of this formula, one from the Materials Project in space group R-3m, lies 20 meV per atom below the crystal."]}, "run_times": {"this_property": ["r²SCAN single point (4 atoms, 216 k-points): 4 s on 4 vCPUs (AMD EPYC).", "r²SCAN relaxation (4 atoms, 864 k-points, 4 steps): 9 s on 4 vCPUs (AMD EPYC).", "r²SCAN relaxation (4 atoms, 4,950 k-points, 4 steps): 8 s on 16 vCPUs (AMD EPYC).", "r²SCAN DFPT electron–phonon coupling with its ground state, Boltzmann resistivity and Eliashberg equations, stopped early after an imaginary phonon (4 atoms, 864 k-points, 32-point q-mesh): 14 min on 16 vCPUs (AMD EPYC).", "Together these used 3.9 vCPU-hours."]}}